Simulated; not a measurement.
{"formula": "Th4AmO10", "space_group": "I4/mmm", "property": "plasma frequency and Fermi velocity", "method": {"name": "r²SCAN", "program": "The DFT code and BoltzTraP2 26.3.1", "known_error": "In our tests on 28 metals, its plasma frequencies missed the measured ones by 13% in the median and were mostly too high, most of all in the magnets Fe and FeSn, at 1.7 and 2.6 times the measured."}, "notes": ["BoltzTraP2 interpolated the bands from 245 irreducible k-points. The sums over the Fermi surface are at 300 K, without spin–orbit coupling. The plasma frequency is Drude's, unscreened. All electrons are taken to have one mean free path λ, which isn't calculated. Correlations that make electrons heavier are left out.", "In reality an actinide's 5f bands are much changed by spin–orbit coupling and by correlation, which are left out, so these figures are only a rough guide wherever those bands reach the Fermi level.", "These are the figures of the magnetic order that is given, and can change much with that order.", "The remaining notes are on the crystal's structure and ground state.", "Nearly all the compounds of Am from which the hull is built are copies of like elements' compounds, so a missing competing phase is likelier than usual.", "A partly filled 5f shell has several states in r²SCAN, and a calculation can end in one that is up to 0.1 eV per atom above the lowest, with another gap and another ranking of the magnetic orders. In our tests against measurement, r²SCAN bound trivalent americium too weakly, by about 0.8 eV for each Am atom, and tetravalent by 0.4. So it can make americium divalent where it really isn't.", "r²SCAN can give a metal moments that are too large, or that the real one lacks, and can choose the wrong order."], "caution": "Some of these results are doubtful; see the notes after them.", "structure": {"cell": {"a": 3.929, "c": 27.869}, "sites": [["Th", "4e", 0, 0, 0.1995], ["Th", "4e", 0, 0, 0.4016], ["Am", "2a", 0, 0, 0], ["O", "4d", 0, 0.5, 0.25], ["O", "8g", 0, 0.5, 0.0482], ["O", "8g", 0, 0.5, 0.149]], "relaxed_in": "r²SCAN", "starting_structure": "a guess, made by putting other elements into another crystal's structure, with its cell estimated from like compounds, by learned potentials and a fit to DFT's volumes"}, "values": {"plasma_frequency_eV": 0.87, "rms_fermi_velocity_1e5_m_per_s": 2.0, "resistivity_times_mean_free_path_1e-16_ohm_m2": 131, "lowest_plasma_frequency_eV": 0.01, "highest_plasma_frequency_eV": 1.06, "resistivity_times_mean_free_path_along_best_axis_1e-16_ohm_m2": 87.4, "resistivity_times_mean_free_path_along_worst_axis_1e-16_ohm_m2": null, "spin_polarisation_of_current_percent": 100}, "ground_state": {"method": "r²SCAN", "program": "dft", "energy_above_hull_meV_per_atom": 21, "magnetic_order": "ferromagnetic", "kind_of_order_is_decided_in_this_method": false}, "notes_on_the_results": {"notes": ["The plasma frequency is 1.06 eV in the ab plane and 0.01 along c, with a root mean square of 0.87.", "The resistivity times λ is 87.4 × 10⁻¹⁶ Ω m² in the ab plane and over 100000 along c, with a harmonic mean of 131. A product of over 999 isn't given as a value, since it is only rough, and the k-mesh's noise can make it far too low.", "The mean plasma frequency is 0.87 eV for the majority spin and 0.00 eV for the minority spin, which add in squares. In these sums the two spins have 0.10 and 0.00 states per eV and atom. With one relaxation time, the current's spin polarisation is 100%, in favour of the majority spin.", "A plasma frequency under 0.2 eV may be mostly the k-mesh's noise.", "The remaining notes are on the crystal's structure and ground state.", "The ground state's moments on americium are the spins alone, without the orbital moments that spin–orbit coupling brings. The real moments on americium, and their order, may be quite different, or they may vanish.", "The magnetic order is undecided, since the lowest states are too close to rank with confidence.", "The ground state's Fermi level lies about 0.5 eV below a gap of about 0.4 eV, with 1 hole between them for every 15 atoms. r²SCAN puts the filled 5f levels of americium too high and the empty ones too low, which can close a gap, and then makes its magnetic order unreliable. Such salts are usually insulators, so the real crystal may well have a gap.", "Spin–orbit coupling takes the ground state's density of states at the Fermi level from 0.11 to 0.14 per eV per atom."]}, "run_times": {"this_property": ["r²SCAN single point with band energies, 5 runs (15 atoms, 648 k-points, spin-polarised): from 26 s (bands at 45 k-points) to 2.4 min (bands at 245 k-points) on 16 vCPUs, summing to 6.3 min.", "BoltzTraP2, band interpolation and Boltzmann transport, 3 runs (15 atoms, 3 bands): from 2 s (119 irreducible k-points) to 3 s (45 irreducible k-points) on 4 vCPUs (AMD EPYC), summing to 7 s.", "Together these used 1.7 vCPU-hours."]}}